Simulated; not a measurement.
{"formula": "CuMgFeF6", "space_group": "P4_2nm", "property": "magnetic ground state among collinear orders", "method": {"name": "r²SCAN+U (U = 2.5 eV on Fe)", "program": "dft", "known_error": "On oxides and halides with a U in our tests, it told rightly whether a magnet has a net moment or is an antiferromagnet in 158 of 184, missed measured ordered moments by 0.3 μB on average, and gave an order to 10 of 11 that really have none. Its competing phases and elements may have used any of our builds. Put on one zero, their energies agreed within 0.13 meV per atom in nine of ten, but about one magnetic run in fifty ended in another state."}, "notes": ["The moments are spins alone, and a site's is that within a sphere whose radius is about 0.4 of its atom's shortest bond.", "A label such as F1 counts that element's sites, in the structure's order."], "caution": "Some of these results are doubtful; see the notes after them.", "values": {"magnetic_order": "antiferromagnetic", "kind_of_order_is_decided_in_this_method": true, "net_moment_μB_per_formula_unit": 0.0, "site_moments_μB": {"Cu": [0.69, -0.69], "Fe": [3.57, -3.57], "F1": [0.07, -0.07], "F2": [0.03, -0.03], "F3": [0.05, -0.05]}, "list_of_orders": [{"order": "the ground state's order (spins opposed in none of the Cu–Fe pairs at 3.19 Å, half at 3.65 Å, all of the Cu–Cu pairs at 4.62 Å and all of the Cu–Fe pairs at 6.42 Å)", "energy_meV_per_magnetic_atom": -2.7}, {"order": "parallel spins", "energy_meV_per_magnetic_atom": 0}, {"order": "spins opposed in half of the Cu–Fe pairs at 3.19 Å, none at 3.65 Å, none of the Cu–Cu pairs at 4.62 Å and half of the Cu–Fe pairs at 6.42 Å", "energy_meV_per_magnetic_atom": 6.4}, {"order": "spins opposed in all of the Cu–Fe pairs at 3.19 Å, half at 3.65 Å, all of the Cu–Cu pairs at 4.62 Å and none of the Cu–Fe pairs at 6.42 Å", "energy_meV_per_magnetic_atom": 8.3}, {"order": "Cu opposed to Fe (spins opposed in all of the Cu–Fe pairs at 3.19 Å, all at 3.65 Å, none of the Cu–Cu pairs at 4.62 Å and all of the Cu–Fe pairs at 6.42 Å)", "energy_meV_per_magnetic_atom": 43}]}, "structure": {"cell": {"a": 4.622, "c": 9.605}, "sites": [["Cu", "2a", 0, 0, 0], ["Mg", "2a", 0, 0, 0.3345], ["Fe", "2a", 0, 0, 0.6681], ["F", "4c", 0.202, 0.202, 0.4963], ["F", "4c", 0.1976, 0.1976, 0.1752], ["F", "4c", 0.2028, 0.2028, 0.8326]], "relaxed_in": "r²SCAN+U (U = 2.5 eV on Fe)", "starting_structure": "a calculated one from the Alexandria database"}, "ground_state": {"method": "r²SCAN+U", "program": "dft", "energy_above_hull_meV_per_atom": 32}, "notes_on_the_results": {"notes": ["By their coarse meshes of k-points, the list's energies can be several meV off.", "Spins are parallel out to 3.19 Å, and opposed in half of the Cu–Fe pairs at 3.65 Å and in all of the Cu–Cu pairs at 4.62 Å.", "This is the lowest state found from 15 collinear starts. The list's distances and energies, per Cu or Fe atom, are from rougher runs with fewer k-points, on the structure relaxed from parallel spins. With the full k-points, and relaxed only where that promised a gain, this state lies 2.6 meV per Cu or Fe atom below parallel spins. Relaxing this order promised next to no gain, so its structure is the one to which the parallel start relaxed. The list leaves out further states, from +6.5 up.", "The electrons with a U may settle in several states, and this is the lowest that a search found in this cell.", "The crystal has moments on Cu, which has no U, and in our tests on such compounds so narrow a gap in r²SCAN+U was typically a seventh of HSE06's."]}}